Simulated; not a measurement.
{"formula": "Y2O3", "space_group": "Ia-3", "property": "sound speeds, the Debye temperature, and rough estimates of the thermal conductivity", "method": {"name": "Christoffel's equation for sound, starting from the crystal as relaxed in rVV10", "program": "VASP 6.6.1", "run_in": "rVV10", "by_quantity": ["Debye temperature, longitudinal speed of sound, transverse speed of sound: rVV10, from the elastic constants"], "in_general": "The elastic constants, from strained cells in the ground state's own method, give the speeds and the Debye temperature. Cahill's model gives the conductivity of a glass, and Slack's formula a rough one for the crystal, with no scattering calculated and the anharmonicity guessed from Poisson's ratio. In our test on 51 measured crystals, with r²SCAN's elastic constants, Slack's was typically off by a factor of 2.6, either way. The ground state's own program gives the stresses. Our own scripts fit the elastic constants to them, and apply the published formulas."}, "values": {"longitudinal_sound_speed_of_a_polycrystal_in_km/s": 6.77, "shear_sound_speed_of_a_polycrystal_in_km/s": 3.6, "Debye_mean_of_the_sound_speeds_in_km/s": 4.01, "highest_sound_speed_in_any_direction_in_km/s": 6.97, "lowest_sound_speed_in_any_direction_in_km/s": 3.23, "acoustic_impedance_of_a_polycrystal_in_MRayl": 33.2, "Debye_temperature_from_the_elastic_constants_in_K": 481, "least_lattice_thermal_conductivity_at_300_K_by_Cahill's_model_in_W/(m_K)": 1.06, "lattice_thermal_conductivity_at_300_K_by_Slack's_formula_in_W/(m_K)": 3.4}, "structure": {"cell": {"a": 10.694}, "sites": [["Y", "8a", 0, 0, 0], ["Y", "24d", 0.2816, 0, 0.25], ["O", "48e", 0.0983, 0.1412, 0.6296]], "relaxed_in": "rVV10", "starting_structure": "a measured one from the Crystallography Open Database"}, "notes_on_the_results": {"notes": ["Sound, from the elastic constants by VASP's rVV10: in a polycrystal 6.77 km/s lengthwise and 3.60 in shear, from a bulk modulus of 140 GPa, a shear modulus of 63.5 GPa and a density of 4.91 g/cm³. Its acoustic impedance is 33.2 MRayl.", "The three waves' speeds in km/s are 6.52, 3.87 and 3.87 along a. Over all directions they range from 3.23 to 6.97.", "Debye temperature: 481 K, from a mean speed of 4.01 km/s, which is over the single crystal's directions and weights the slowest waves most.", "Cahill's model gives 1.06 W/(m K) at 300 K for the conductivity that its lattice would have as a glass, which is roughly the least that it could have.", "Slack's formula gives 3.4 W/(m K) at 300 K, for 40 atoms in the primitive cell and a Grüneisen parameter of 1.80, which is only guessed from Poisson's ratio, 0.30. No scattering of phonons was calculated."]}, "run_times": {"this_calculation": ["The learned potential PET-OMat, finite-difference Hessian to precondition DFT's relaxation, 3 runs (40 atoms): 9 to 16 s each on 4 vCPUs (Intel Xeon), summing to 38 s.", "VASP, rVV10 relaxation in a fixed cell for the elastic constants, 3 runs (40 atoms, 32 k-points): from 10 min (3 steps) to 43 min (7 steps) on 32 vCPUs, summing to 87 min.", "Together these used 47 vCPU-hours."]}}